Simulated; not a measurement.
{"formula": "Ca2ScGaS5", "space_group": "Cmc2_1", "property": "relaxed structure and formation energy", "method": {"name": "r²SCAN", "program": "dft", "known_error": "On compounds other than oxides and halides in our tests, it missed measured formation enthalpies by 0.06 eV per atom and volumes by 1.6% on average. Its competing phases and elements may have used any of our builds. Put on one zero, their energies agreed within 0.13 meV per atom in nine of ten, but about one magnetic run in fifty ended in another state."}, "notes": ["A learned potential took the relaxation's first steps, and DFT finished it. No distortion of lower symmetry was looked for, except any that an order of spins or orbitals brings, so the crystal may be unstable against one.", "The hull is built from a list of measured and predicted phases of these elements, in the same method. Most of those were relaxed by a learned potential and then loosely by DFT, which in a few left the potential's cell as it was.", "In our tests the cohesive energies of 22 transition metals missed by 0.4 eV per atom on average, and a compound carries its elements' errors in proportion.", "A label such as Ca1 counts that element's sites, in the structure's order.", "Our list of phases has no other structure of this formula, so none was compared.", "The gap in r²SCAN is typically 20 to 30% too narrow, by our tests."], "values": {"formation_energy_eV_per_atom": -1.914, "energy_above_hull_meV_per_atom": 31, "cohesive_energy_eV_per_atom": 4.78, "band_gap_eV": 2.12, "gap_is_direct": false, "least_direct_gap_eV": 2.25, "density_g_per_cm3": 3.11, "volume_Å3_per_atom": 21.09, "magnetic_order": "none", "dimensions_of_bonding": 3, "is_polar": true, "nearest_neighbours_Å": {"Ga–S": 2.21, "Sc–S": 2.48, "Ca–S": 2.83}, "neighbours": {"Ca1": "8 S at 2.83 to 3.28 Å", "Ca2": "8 S (7 at 2.90 to 3.15 and 1 at 3.56 Å) [1 more S at 4.04 Å]", "Sc": "6 S at 2.48 to 2.75 Å [ScS₆ octahedron, uneven bonds, angles 85 to 95°]", "Ga": "4 S (1 at 2.21, 2 at 2.30 and 1 at 2.32 Å) [GaS₄ tetrahedron, angles 100 to 118°]", "S1": "2 Ga at 2.30 Å (110° apart), 1 Sc at 2.75 Å and 2 Ca at 3.16 and 3.56 Å", "S2": "2 Sc at 2.55 Å (95° apart) and 3 Ca (2 at 2.92 and 1 at 2.96 Å)", "S3": "1 Ga at 2.32 Å, 2 Sc at 2.64 Å and 3 Ca (1 at 3.15 and 2 at 3.28 Å)", "S4": "1 Sc at 2.48 Å and 4 Ca (2 at 2.83 and 2 at 2.90 Å)", "S5": "1 Ga at 2.21 Å and 4 Ca (2 at 2.91 and 2 at 2.96 Å)"}, "shortest_distances_of_other_pairs_Å": {"Sc–Ga": 3.39, "Ca–Ga": 3.75, "Ca–Sc": 3.75, "Ca–Ca": 3.76, "Sc–Sc": 3.76, "Ga–Ga": 3.76}, "lowest_mixture_of_other_formulas": [{"formula": "CaGa2S4", "space_group": "Fddd", "share_of_atoms": 0.389, "formation_energy_eV_per_atom": -1.319, "structure_is_from": "the Materials Project"}, {"formula": "CaSc2S4", "space_group": "Pnma", "share_of_atoms": 0.389, "formation_energy_eV_per_atom": -2.277, "structure_is_from": "the Materials Project"}, {"formula": "CaS", "space_group": "Fm-3m", "share_of_atoms": 0.222, "formation_energy_eV_per_atom": -2.461, "structure_is_from": "the Materials Project"}], "energy_above_that_mixture_meV_per_atom": 31}, "structure": {"cell": {"a": 3.762, "b": 16.899, "c": 11.946}, "sites": [["Ca", "4a", 0, 0.1141, 0], ["Ca", "4a", 0, 0.1299, 0.3563], ["Sc", "4a", 0, 0.2108, 0.6486], ["Ga", "4a", 0, 0.4425, 0.2409], ["S", "4a", 0, 0.0482, 0.6309], ["S", "4a", 0, 0.289, 0.0045], ["S", "4a", 0, 0.3119, 0.3007], ["S", "4a", 0, 0.3567, 0.6725], ["S", "4a", 0, 0.497, 0.9045]], "relaxed_in": "r²SCAN", "before_relaxation": {"source": "a calculated one from the Alexandria database", "space_group": "Cmc2_1", "cell": {"a": 3.777, "b": 17.004, "c": 11.957}, "sites": [["Ca", "4a", 0, 0.1151, 0], ["Ca", "4a", 0, 0.1292, 0.3571], ["Sc", "4a", 0, 0.2114, 0.6492], ["Ga", "4a", 0, 0.442, 0.2398], ["S", "4a", 0, 0.0492, 0.6281], ["S", "4a", 0, 0.2888, 0.0046], ["S", "4a", 0, 0.3113, 0.3015], ["S", "4a", 0, 0.357, 0.6729], ["S", "4a", 0, 0.4975, 0.9048]]}}, "notes_on_the_results": {"notes": ["Through its 8 S, Ca1 shares faces with 3 Ca, edges with 3 Ca, 3 Sc and 2 Ga, and corners with 4 Ca, 3 Sc and 2 Ga. Through its 8 S, Ca2 shares faces with 3 Ca and 1 Sc, edges with 3 Ca and 2 Sc, and corners with 4 Ca, 2 Sc and 5 Ga. Through its 6 S, Sc shares a face with 1 Ca, edges with 5 Ca, 2 Sc and 2 Ga, and corners with 5 Ca. Through its 4 S, Ga shares edges with 2 Ca and 2 Sc, and corners with 7 Ca and 2 Ga (Ga–S–Ga 110°).", "The formation energy is relative to fcc Ca, hcp Sc (ferromagnetic in r²SCAN, unlike the real metal; the moments lower that metal by about 40 meV per Sc atom), α-Ga and orthorhombic S₈.", "No moments survive from a start with parallel spins.", "The band gap is indirect, from Γ to the zone-boundary point k = (0, 1, 0). The least direct gap lies at Γ. Here k is in the reciprocal axes of the conventional cell."]}, "run_times": {"relaxation_and_ground_state": ["The learned potential PET-MAD, first guess at the structure, which DFT may not use (18 atoms): 15 s on 4 vCPUs (AMD EPYC).", "r²SCAN single point, 2 runs (18 atoms): 26 s (24 k-points, spin-polarised) and 30 s (120 k-points) on 4 vCPUs (AMD EPYC).", "r²SCAN relaxation (18 atoms, 24 k-points, 6 steps): 34 s on 4 vCPUs (AMD EPYC).", "r²SCAN single point with band energies (18 atoms, 24 k-points, bands at 48 k-points): 20 s on 16 vCPUs (AMD EPYC).", "r²SCAN single point with band energies, 2 runs (18 atoms, 24 k-points, bands at 8 k-points): 19 to 20 s each on 4 vCPUs (AMD EPYC).", "Together these used 15 vCPU-minutes."]}}